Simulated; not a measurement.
{"formula": "BaCuGaF6", "space_group": "C2", "property": "relaxed structure and formation energy", "method": {"name": "r²SCAN", "program": "dft", "known_error": "On oxides and halides in our tests, it missed measured formation enthalpies by 0.07 eV per atom and volumes by 1% on average. Its competing phases and elements may have used one too. Put on one zero, their energies agreed within 0.13 meV per atom in nine of ten, but about one magnetic run in fifty ended in another state."}, "notes": ["A learned potential took the relaxation's first steps, and DFT finished it. No distortion of lower symmetry was looked for, except any that an order of spins or orbitals brings, so the crystal may be unstable against one.", "The hull is built from a list of measured and predicted phases of these elements, in the same method. Most of those were relaxed by a learned potential and then loosely by DFT, which in a few left the potential's cell as it was.", "In our tests the cohesive energies of 22 transition metals missed by 0.4 eV per atom on average, and a compound carries its elements' errors in proportion.", "A label such as F1 counts that element's sites, in the structure's order.", "The formation energy is relative to bcc Ba, fcc Cu, α-Ga and F₂ molecules.", "Our list of phases has no other structure of this formula, so none was compared.", "r²SCAN puts Cu's and Ag's filled d levels too high, so such a compound's gap is typically 1 to 2 eV too narrow, and can close."], "structure": {"cell": {"a": 5.566, "b": 9.66, "c": 5.245, "beta": 92.63}, "sites": [["Ba", "2a", 0, 0, 0], ["Cu", "2b", 0, 0.3341, 0.5], ["Ga", "2b", 0, 0.678, 0.5], ["F", "4c", 0.1785, 0.543, 0.3359], ["F", "4c", 0.1846, 0.821, 0.3366], ["F", "4c", 0.2258, 0.693, 0.7764]], "relaxed_in": "r²SCAN", "before_relaxation": {"source": "a calculated one from the Alexandria database", "space_group": "C2", "cell": {"a": 5.592, "b": 9.944, "c": 5.336, "beta": 93}, "sites": [["Ba", "2a", 0, 0, 0], ["Cu", "2b", 0, 0.3338, 0.5], ["Ga", "2b", 0, 0.6763, 0.5], ["F", "4c", 0.1746, 0.5439, 0.3279], ["F", "4c", 0.1821, 0.8203, 0.3339], ["F", "4c", 0.2358, 0.6899, 0.7695]]}}, "values": {"formation_energy_eV_per_atom": -2.922, "energy_above_hull_meV_per_atom": 127, "cohesive_energy_eV_per_atom": 4.48, "band_gap_eV": 1.78, "gap_is_direct": false, "least_direct_gap_eV": 1.96, "density_g_per_cm3": 4.53, "volume_Å3_per_atom": 15.65, "magnetic_order": "none", "dimensions_of_bonding": 3, "is_polar": true, "nearest_neighbours_Å": {"Ga–F": 1.87, "Cu–F": 1.92, "Ba–F": 2.6}, "neighbours": {"Ba": "6 F (2 at 2.60 and 4 at 2.65 Å) [BaF₆ octahedron, angles 78 to 107°; 2 more F at 3.45 Å]", "Cu": "6 F (2 at 1.92, 2 at 2.42 and 2 at 2.55 Å, the nearest two 172° apart)", "Ga": "6 F (2 at 1.87, 2 at 1.88 and 2 at 1.94 Å) [GaF₆ octahedron, angles 86 to 93°]", "F1": "1 Ga at 1.87 Å, 1 Cu at 2.42 Å and 1 Ba at 2.60 Å", "F2": "1 Cu at 1.92 Å, 1 Ga at 1.94 Å (Cu–F–Ga 110°) and 1 Ba at 2.65 Å", "F3": "1 Ga at 1.88 Å, 1 Cu at 2.55 Å and 1 Ba at 2.65 Å"}, "shortest_distances_of_other_pairs_Å": {"Cu–Ga": 3.17}, "lowest_mixture_of_other_formulas": [{"formula": "BaGaF5", "space_group": "P2_12_12_1", "share_of_atoms": 0.778, "formation_energy_eV_per_atom": -3.528, "structure_is_from": "the Materials Project"}, {"formula": "CuF2", "space_group": "P2_1/c", "share_of_atoms": 0.167, "formation_energy_eV_per_atom": -1.833, "structure_is_from": "the Materials Project"}, {"formula": "Cu", "share_of_atoms": 0.056}], "energy_above_that_mixture_meV_per_atom": 127}, "notes_on_the_results": {"notes": ["Through its 6 F, Ba shares corners with 6 Cu and 6 Ga. Through its 6 F, Cu shares edges with 3 Ga, and corners with 6 Ba. Through its 6 F, Ga shares edges with 3 Cu, and corners with 6 Ba.", "No moments survive from a start with parallel spins.", "The band gap is indirect, from the zone-boundary point k = (0, 1, 0.5) to Γ. The least direct gap lies at Γ. Here k is in the reciprocal axes of the conventional cell."]}, "run_times": {"relaxation_and_ground_state": ["The learned potential PET-MAD, first guess at the structure, which DFT may not use (9 atoms): 20 s on 4 vCPUs (AMD EPYC).", "r²SCAN single point, 2 runs (9 atoms): 17 s (64 k-points, spin-polarised) and 22 s (300 k-points) on 4 vCPUs (AMD EPYC).", "r²SCAN relaxation (9 atoms, 64 k-points, 7 steps): 22 s on 4 vCPUs (AMD EPYC).", "r²SCAN single point with band energies, 2 runs (9 atoms, 64 k-points): 10 s (bands at 10 k-points) and 32 s (bands at 126 k-points) on 4 vCPUs (AMD EPYC).", "Together these used 8.2 vCPU-minutes."]}}